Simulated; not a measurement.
{"material": "Fd-3m LuIr₂(111) on Pmmn Ag₃Sn(100)", "family": "joints between two conductors", "design": {"substrate": "Ag3Sn", "film": "LuIr2", "fit": 1}, "method": "One abrupt interface between two stoichiometric slabs in vacuum, at 0 K, with the film strained to the substrate. Indices are on the axes of each space group's standard setting. Each crystal was relaxed beforehand in r²SCAN+rVV10 in VASP. The learned potential PET-MAD ranked its faces and endings, and with D3 chose the arrangement, and but for magnetic metals and some other magnets set the film's thinning and inner displacements and each slab's far face, which DFT holds as they are. r²SCAN+rVV10 in our DFT code (PAW, 480 eV, dipole correction) relaxed up to 6 Å on each side of the interface, and the same atoms of each slab alone, for up to three pairs of endings. The values are those of the pair with the highest work of separation less the cost of its two cuts, which is the potential's less what the bare slabs gain in DFT.", "check_against_measurements": {"summary": "The works were compared with published values for 30 pairs. The 6 pairs of solid elements, whose values rest on estimated surface energies, were 0.27 J/m² off (root mean square), but the 24 of a metal on a carbide, nitride or boride, mostly measured as liquid drops and then raised by 28% (the median by which the solid metals' calculated surface energies exceed their liquids' measured surface tensions), were 1.3 J/m² too high on average, and their differences hardly beat predicting none (1.15 against 1.26 J/m²). The work functions of 41 faces, nearly all of elements, were 0.31 eV off, and 0.11 eV too low on average. Works between other compounds, and the distance, are unchecked. About a fifth of the library was added after this comparison: most of its magnets, ordered alloys and semimetals, every crystal of over 24 atoms, and those with Pr, Nd or a noble gas.", "properties": {"work of separation": {"bar": "missed, with an error in a change of 1.18 J/m², against a bar of 0.45 and 1.44 for predicting no change", "least_change_taken_as_resolved": "1.45 J/m²"}, "contact potential": {"bar": "missed, with an error in a change of 0.41 eV, against a bar of 0.30 and 0.82 for predicting no change", "least_change_taken_as_resolved": "0.45 eV"}}}, "warnings": ["The 4f electrons of Lu are held in the core, as for a trivalent atom, by pslibrary's PAW files with an added f projector that was set by agreement with VASP.", "Nothing tests how far the two crystals would react in time, or whether this interface could be grown. Other faces, endings or oxygen contents can give very different values."], "caution": "Some of these results are doubtful; see the notes after them.", "substrate": {"formula": "Ag3Sn", "space_group": "Pmmn", "lattice_lengths_A": [4.764, 6.022, 5.165], "face": "(100)", "cells_in_the_ending": 1, "outer_planes_before_relaxing": "Ag₃Sn, Ag₃Sn at 2.4 Å", "on_the_relaxed_bare_face": "each element's outermost atom lies at a depth of 0.0 Å for Sn and 0.2 Å for Ag", "bare_work_function_eV": 4.61}, "film": {"formula": "LuIr2", "space_group": "Fd-3m", "lattice_lengths_A": [7.431, 7.431, 7.431], "face": "(111)", "cells_in_the_ending": 1, "outer_planes_before_relaxing": "Lu, Ir at 0.5 Å, Lu at 1.1 Å, Ir₃ at 2.7 Å", "on_the_relaxed_bare_face": "each element's outermost atom lies at a depth of 0.0 Å for Lu and 0.4 Å for Ir", "note": "The lattice lengths are the unstrained crystal's, and the bare levels the strained film's.", "bare_work_function_eV": 4.05}, "fit": "4 cells of LuIr₂(111) on 3 of Ag₃Sn(100), with [10-1] along [001], in 93.3 Å² and 132 atoms; the film is strained by −0.8% and −1.7% in the plane and +1.2% along its normal", "values": {"work_of_separation_J_per_m2": 2.76, "shortest_distance_across_A": 2.7, "contact_potential_eV": -0.56}, "standard_errors": {}, "definitions": {"work_of_separation_J_per_m2": "The energy to part the interface into two relaxed slabs, with the film still strained.", "shortest_distance_across_A": "The shortest distance between an atom of the substrate and one of the film.", "contact_potential_eV": "The film's work function less the substrate's, on the bare faces that join."}, "search": ["the learned potential PET-MAD, with D3's dispersion, relaxed 30 placings of 3 pairs of endings, and has a work of separation of 2.89 J/m² for this one", "Ag₃Sn ends, before relaxing and in one cell of its face, in Ag₃Sn, Ag₃Sn at 2.4 Å", "LuIr₂ ends, before relaxing and in one cell of its face, in Lu, Ir at 0.5 Å, Lu at 1.1 Å, Ir₃ at 2.7 Å"], "other_endings": ["in the same DFT with LuIr₂ ending in Ir₃, Lu at 1.6 Å, Ir at 2.1 Å, Lu at 2.7 Å, which ranks 0.17 J/m² behind: contact potential +0.89 eV and work of separation 2.59 J/m², with a bare work function of 5.50 eV for LuIr₂ and Ir–Sn nearest across (its joined cell's furthest atom, of Sn, moved 0.70 Å)", "in the same DFT with LuIr₂ ending in Lu, Ir₃ at 1.6 Å, which ranks 0.86 J/m² behind: contact potential −2.17 eV and work of separation 1.95 J/m², with a bare work function of 2.44 eV for LuIr₂ and Ir–Sn nearest across (its joined cell's furthest atom, of Sn, moved 1.90 Å; less sure, for a rearranged joined cell, the start of a reaction or of mixing and a slab that may have changed form)"], "bonding": "shortest distance across 2.70 Å (Ir–Sn, the film's atom first); contacts within 1.17 times their covalent radii and 0.7 Å of both atoms' shortest: Ir–Sn 3.2 per nm² at 2.70–2.76 Å, Ir–Ag 9.6 per nm² at 2.79–2.98 Å, Lu–Ag 17.1 per nm² at 2.88–3.60 Å, Lu–Sn 3.2 per nm² at 3.01–3.08 Å", "structure": {"cell_A": [[5.165, 0.0, 0.0], [0.0, 18.065, 0.0], [0.0, 0.0, 36.0]], "symbols": "Ag Ag Ag Sn Ag Ag Ag Sn Ag Ag Ag Sn Ag Ag Ag Sn Ag Ag Ag Sn Ag Ag Ag Sn Ag Ag Ag Sn Ag Ag Ag Sn Ag Ag Ag Sn Ag Ag Ag Sn Ag Ag Ag Sn Ag Ag Ag Sn Ag Ag Ag Sn Ag Ag Ag Sn Ag Ag Ag Sn Ir Ir Ir Lu Ir Lu Ir Ir Ir Lu Ir Lu Ir Ir Ir Lu Ir Lu Ir Ir Ir Lu Ir Lu Ir Ir Ir Lu Ir Lu Ir Ir Ir Lu Ir Lu Ir Ir Ir Lu Ir Lu Ir Ir Ir Lu Ir Lu Ir Ir Ir Lu Ir Lu Ir Ir Ir Lu Ir Lu Ir Ir Ir Lu Ir Lu Ir Ir Ir Lu Ir Lu", "substrate_atoms": 60, "positions_from_the_learned_potential_A": [[0.9, 3.01, 6.77], [3.45, 4.54, 6.78], [3.45, 1.49, 6.78], [0.9, 0.0, 6.53], [4.31, 0.0, 9.13], [1.71, 4.56, 9.12], [1.71, 1.46, 9.12], [4.27, 3.01, 9.14], [0.89, 3.01, 11.53], [3.42, 4.52, 11.53], [3.42, 1.51, 11.53], [0.87, 0.0, 11.53], [4.28, 18.06, 13.83], [1.72, 4.54, 13.86], [1.7, 1.5, 13.98], [4.25, 3.03, 13.88], [0.76, 3.01, 16.26], [3.39, 4.02, 16.43], [3.48, 1.31, 16.22], [0.75, 17.9, 16.3], [0.9, 9.03, 6.77], [3.45, 10.56, 6.78], [3.45, 7.51, 6.78], [0.9, 6.02, 6.53], [4.31, 6.02, 9.13], [1.71, 10.58, 9.12], [1.71, 7.48, 9.12], [4.27, 9.03, 9.14], [0.89, 9.03, 11.53], [3.42, 10.54, 11.53], [3.42, 7.53, 11.53], [0.87, 6.02, 11.53], [4.25, 6.06, 14.47], [1.74, 10.51, 14.28], [1.7, 7.51, 13.88], [4.25, 9.04, 13.85], [0.49, 8.66, 16.31], [3.79, 10.8, 16.44], [3.06, 8.08, 16.41], [1.37, 5.92, 16.32], [0.9, 15.05, 6.77], [3.45, 16.58, 6.78], [3.45, 13.53, 6.78], [0.9, 12.05, 6.53], [4.31, 12.04, 9.13], [1.71, 16.6, 9.12], [1.71, 13.51, 9.12], [4.27, 15.06, 9.14], [0.89, 15.05, 11.53], [3.42, 16.56, 11.53], [3.42, 13.55, 11.53], [0.87, 12.04, 11.53], [4.28, 12.01, 13.87], [1.74, 16.59, 13.86], [1.74, 13.51, 13.82], [4.28, 15.08, 13.92], [0.99, 15.13, 16.2], [3.34, 16.59, 16.3], [3.43, 13.61, 16.2], [0.87, 12.39, 16.31], [0.47, 12.85, 29.46], [3.02, 12.84, 29.47], [4.32, 10.56, 29.46], [1.74, 10.58, 28.17], [4.32, 12.09, 27.35], [1.74, 13.59, 26.86], [3.03, 11.33, 25.22], [0.46, 11.32, 25.24], [4.33, 13.59, 25.23], [1.74, 13.58, 23.62], [1.73, 10.6, 23.06], [4.32, 12.07, 22.58], [0.41, 9.81, 20.93], [3.01, 9.78, 20.94], [1.74, 12.06, 20.85], [4.3, 12.02, 19.39], [1.76, 13.55, 18.58], [1.7, 10.43, 18.43], [3.05, 8.33, 29.46], [0.44, 8.33, 29.47], [1.74, 6.04, 29.46], [4.32, 6.06, 28.17], [1.74, 7.57, 27.35], [4.32, 9.07, 26.86], [0.45, 6.81, 25.22], [3.04, 6.8, 25.24], [1.74, 9.08, 25.23], [4.32, 9.06, 23.62], [4.31, 6.04, 23.05], [1.73, 7.55, 22.6], [2.99, 5.31, 20.86], [0.43, 5.27, 20.88], [4.31, 7.56, 20.9], [1.67, 7.53, 19.44], [4.27, 9.07, 18.69], [4.22, 6.1, 18.35], [0.47, 3.82, 29.46], [3.02, 3.81, 29.47], [4.32, 1.52, 29.46], [1.74, 1.55, 28.17], [4.32, 3.05, 27.35], [1.74, 4.56, 26.86], [3.03, 2.3, 25.22], [0.46, 2.29, 25.24], [4.33, 4.56, 25.23], [1.74, 4.55, 23.62], [1.75, 1.53, 23.05], [4.33, 3.04, 22.58], [0.45, 0.77, 20.92], [3.07, 0.77, 20.9], [1.76, 3.06, 20.93], [4.35, 3.08, 19.39], [1.68, 4.55, 18.6], [1.8, 1.58, 18.54], [3.05, 17.36, 29.46], [0.44, 17.36, 29.47], [1.74, 15.07, 29.46], [4.32, 15.1, 28.17], [1.74, 16.6, 27.35], [4.32, 0.04, 26.86], [0.45, 15.84, 25.22], [3.04, 15.84, 25.24], [1.74, 0.04, 25.23], [4.32, 0.03, 23.62], [4.33, 15.08, 23.05], [1.75, 16.58, 22.58], [3.04, 14.3, 20.9], [0.5, 14.31, 20.92], [4.36, 16.6, 20.9], [1.8, 16.59, 19.38], [4.42, 0.01, 18.6], [4.39, 15.04, 18.52]], "relaxed_positions_A": [[0.9, 3.01, 6.77], [3.45, 4.54, 6.78], [3.45, 1.49, 6.78], [0.9, 0.0, 6.53], [4.31, 0.0, 9.13], [1.71, 4.56, 9.12], [1.71, 1.46, 9.12], [4.27, 3.01, 9.14], [0.89, 3.01, 11.53], [3.42, 4.52, 11.53], [3.42, 1.51, 11.53], [0.87, 0.0, 11.53], [4.28, 18.07, 13.84], [1.72, 4.54, 13.88], [1.7, 1.51, 14.0], [4.26, 3.03, 13.89], [0.76, 3.01, 16.31], [3.39, 4.02, 16.46], [3.48, 1.33, 16.25], [0.74, 17.9, 16.35], [0.9, 9.03, 6.77], [3.45, 10.56, 6.78], [3.45, 7.51, 6.78], [0.9, 6.02, 6.53], [4.31, 6.02, 9.13], [1.71, 10.58, 9.12], [1.71, 7.48, 9.12], [4.27, 9.03, 9.14], [0.89, 9.03, 11.53], [3.42, 10.54, 11.53], [3.42, 7.53, 11.53], [0.87, 6.02, 11.53], [4.24, 6.06, 14.49], [1.74, 10.5, 14.3], [1.7, 7.52, 13.91], [4.24, 9.05, 13.86], [0.5, 8.67, 16.35], [3.79, 10.79, 16.48], [3.07, 8.09, 16.44], [1.37, 5.92, 16.37], [0.9, 15.05, 6.77], [3.45, 16.58, 6.78], [3.45, 13.53, 6.78], [0.9, 12.05, 6.53], [4.31, 12.04, 9.13], [1.71, 16.6, 9.12], [1.71, 13.51, 9.12], [4.27, 15.06, 9.14], [0.89, 15.05, 11.53], [3.42, 16.56, 11.53], [3.42, 13.55, 11.53], [0.87, 12.04, 11.53], [4.28, 12.01, 13.9], [1.74, 16.6, 13.88], [1.74, 13.5, 13.84], [4.28, 15.07, 13.94], [0.99, 15.13, 16.24], [3.35, 16.6, 16.35], [3.43, 13.6, 16.24], [0.87, 12.39, 16.36], [0.48, 12.84, 29.52], [3.03, 12.84, 29.53], [4.33, 10.55, 29.52], [1.75, 10.58, 28.23], [4.33, 12.08, 27.41], [1.75, 13.59, 26.92], [3.04, 11.33, 25.28], [0.47, 11.32, 25.3], [4.33, 13.59, 25.29], [1.74, 13.58, 23.68], [1.73, 10.6, 23.09], [4.32, 12.07, 22.64], [0.41, 9.81, 20.98], [3.02, 9.78, 20.99], [1.75, 12.06, 20.88], [4.3, 12.02, 19.44], [1.77, 13.56, 18.66], [1.7, 10.43, 18.48], [3.06, 8.33, 29.52], [0.44, 8.33, 29.53], [1.75, 6.04, 29.52], [4.33, 6.06, 28.23], [1.75, 7.57, 27.41], [4.33, 9.07, 26.92], [0.45, 6.81, 25.28], [3.05, 6.8, 25.3], [1.75, 9.07, 25.29], [4.33, 9.06, 23.68], [4.31, 6.03, 23.08], [1.73, 7.54, 22.66], [3.0, 5.31, 20.91], [0.42, 5.27, 20.92], [4.31, 7.56, 20.95], [1.68, 7.52, 19.49], [4.28, 9.07, 18.76], [4.23, 6.1, 18.4], [0.48, 3.81, 29.52], [3.03, 3.81, 29.53], [4.33, 1.52, 29.52], [1.75, 1.55, 28.23], [4.33, 3.05, 27.41], [1.75, 4.55, 26.92], [3.04, 2.29, 25.28], [0.47, 2.28, 25.3], [4.33, 4.56, 25.29], [1.74, 4.54, 23.68], [1.76, 1.52, 23.09], [4.33, 3.03, 22.64], [0.46, 0.77, 20.95], [3.07, 0.76, 20.94], [1.76, 3.06, 20.96], [4.35, 3.08, 19.45], [1.68, 4.54, 18.67], [1.81, 1.57, 18.58], [3.06, 17.36, 29.52], [0.44, 17.36, 29.53], [1.75, 15.07, 29.52], [4.33, 15.09, 28.23], [1.75, 16.6, 27.41], [4.33, 0.04, 26.92], [0.45, 15.84, 25.28], [3.05, 15.83, 25.3], [1.75, 0.04, 25.29], [4.33, 0.03, 23.68], [4.34, 15.08, 23.08], [1.76, 16.58, 22.64], [3.05, 14.31, 20.93], [0.5, 14.31, 20.96], [4.36, 16.59, 20.93], [1.81, 16.59, 19.44], [4.42, 0.01, 18.67], [4.39, 15.04, 18.56]], "largest_force_eV_per_A": 0.078}, "notes_on_the_results": {"known_limit": "Where our DFT code holds a lanthanide's 4f shell in the core, it uses pslibrary's PAW files with an added f projector. That projector was set by agreement with VASP, so a repeat in VASP isn't wholly independent. "}, "run_times": ["structure search with the learned potential PET-MAD and D3 (132 atoms): 370 s on 16 vCPUs (AMD EPYC).", "r²SCAN+rVV10 relaxation of a slab in our DFT code, 6 runs (72 to 132 atoms): 546 to 11,566 s each on 16 vCPUs (AMD EPYC, Intel Xeon).", "r²SCAN+rVV10 single point of a slab in our DFT code, 6 runs (72 to 132 atoms): 204 to 3,061 s each on 16 vCPUs (AMD EPYC, Intel Xeon).", "r²SCAN+rVV10 relaxation of a slab in our DFT code (60 atoms): 78 s on 16 vCPUs (AMD EPYC).", "r²SCAN+rVV10 single point of a slab in our DFT code (60 atoms): 63 s on 16 vCPUs (AMD EPYC)."]}